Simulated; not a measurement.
{"formula": "FeReF6", "space_group": "C2/m", "property": "magnetic ordering temperature, exchange couplings and magnons", "method": {"name": "r²SCAN+U (U = 2.5 eV on Fe) fit to collinear orders' energies, with a classical Monte Carlo", "program": "The DFT code and UppASD 6.0.2", "known_error": "On oxides and fluorides with a U it was mostly too low, and came within a quarter of the measured ordering temperature for 7 of 9 in our first test but only 1 of 11 in a second, where it gave 0.1 to 2 times the measured one, and it was far too high for a ferromagnetic iodide."}, "notes": ["The couplings are from the energies of collinear orders, with the relaxed crystal held. 15 runs were made, in cells of up to 32 atoms. The k-meshes have 24 to 75 points.", "In a ferrimagnet the Curie–Weiss temperature describes only the susceptibility far above the transition, and says little about the transition itself.", "The Curie–Weiss temperature is much rougher than an ordering temperature, and can have the wrong sign where couplings compete.", "A coupling's neighbours are the number of such pairs that an atom of its first site has, on average.", "With a U the couplings and magnons may still be too strong. Classical spins order too low, which can hide that in the temperature.", "The values leave out spin–orbit coupling.", "The remaining notes are on the crystal's structure and ground state.", "With spin–orbit coupling a gap in r²SCAN+U is usually too narrow, so it needn't be nearer the real one than the gap without.", "The magnetic orders were compared without spin–orbit coupling, which is strong on Re, and can change which is lowest.", "r²SCAN+U can choose the wrong magnetic order, or give one to a crystal that really has none."], "caution": "Some of these results are doubtful; see the notes after them.", "structure": {"cell": {"a": 9.203, "b": 5.744, "c": 5.237, "beta": 124.15}, "sites": [["Fe", "2a", 0, 0, 0], ["Re", "2d", 0, 0.5, 0.5], ["F", "4i", 0.2587, 0, 0.3916], ["F", "8j", 0.0631, 0.2586, 0.8096]], "relaxed_in": "r²SCAN+U (U = 2.5 eV on Fe)", "starting_structure": "a calculated one from the Alexandria database"}, "values": {"curie_temperature_K": 89, "mean_field_temperature_K": 124, "curie_weiss_temperature_K": -123, "model_keeps_the_order": true, "magnon_bandwidth_meV": 22, "spin_wave_stiffness_meV_Å2": 302, "exchange_stiffness_pJ_per_m": 1.1, "mean_spins_with_what_they_induce_μB": {"Fe": 4.0, "Re": 3.0}, "chief_couplings": [{"pair": "Fe–Re", "distance_Å": 3.81, "neighbours": 2, "spins": "opposed", "J_meV": -6.39}, {"pair": "Fe–Re", "distance_Å": 3.89, "neighbours": 4, "spins": "opposed", "J_meV": -4.93}, {"pair": "Fe–Fe", "distance_Å": 5.24, "neighbours": 2, "spins": "parallel", "J_meV": -0.58}, {"pair": "Fe–Fe", "distance_Å": 5.46, "neighbours": 4, "spins": "parallel", "J_meV": 0.08}]}, "ground_state": {"method": "r²SCAN+U", "program": "dft", "energy_above_hull_meV_per_atom": 9, "magnetic_order": "ferrimagnetic"}, "notes_on_the_results": {"notes": ["They are fitted to E = −Σ J e·e over pairs of unit vectors, so a positive J favours parallel spins. There are 7 couplings, out to 5.5 Å, which take in those of longer bonds. Of the couplings, 3 are too small to tell from none, and taken as none. The fit has no separate term for one bond within that reach, at 5.46 Å, so its coupling is either missing or taken in by others. The fit misses the energies by 0.07 meV per spin, where those energies span 33 meV per spin.", "All of one atom's couplings add up to: Fe +31.7, Re +32.5 meV. In such a sum each counts as positive where it favours this order. In the model, parallel spins lie 32 meV per spin above this order, with the structure held.", "In the model this order is stable against every small turn, so no spiral, canting or other order lies lower.", "The magnons are from linear spin-wave theory without anisotropy. Their stiffness is the geometric mean of three principal values that run from 240 to 370 meV Å².", "With the same couplings, quantum spins that all had one S would have mean-field and Curie–Weiss temperatures (S + 1)/S times as large as these classical ones. But the model's moments differ in size, and if the real spins do too, no such factor holds.", "The remaining notes are on the crystal's structure and ground state.", "The crystal lies 9 meV per atom above another structure of this formula, one from our own calculations in space group P-1.", "The crystal has moments on Re, which has no U, and in our tests on such compounds the gap in r²SCAN+U was typically a third of HSE06's."]}, "run_times": {"this_property": ["r²SCAN+U single point, 11 runs (spin-polarised): from 10 s (8 atoms, 75 k-points) to 42 s (16 atoms, 48 k-points) on 4 vCPUs (Intel Xeon), summing to 4.7 min.", "r²SCAN+U single point, 4 runs (32 atoms, 24 k-points, spin-polarised): 9 to 21 s each on 16 vCPUs, summing to 62 s.", "UppASD, classical Heisenberg Monte Carlo temperature scan with the model's ground state and spin waves (2 spins and 9 couplings per cell, supercells of some thousands of spins): 17 s on 16 vCPUs (AMD EPYC).", "Together these used 40 vCPU-minutes."]}}